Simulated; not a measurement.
{"formula": "KScF4", "space_group": "C2/m", "property": "band gap", "method": {"name": "HSE06, without phonons or spin–orbit coupling, but for the values that name the coupling", "program": "dft"}, "values": {"band_gap_eV": 8.72, "gap_type": "direct", "valence_top_at": "Γ", "conduction_bottom_at": "Γ", "least_direct_gap_eV": 8.72, "band_gap_with_spin_orbit_eV": 8.72}, "structure": {"cell": {"a": 15.524, "b": 4.08, "c": 13.325, "beta": 108.08}, "sites": [["K", "4i", 0.2446, 0, 0.1357], ["K", "4i", 0.3623, 0, 0.6357], ["Sc", "4i", 0.0268, 0, 0.8603], ["Sc", "4i", 0.1215, 0, 0.6144], ["F", "2a", 0, 0, 0], ["F", "2c", 0, 0, 0.5], ["F", "4i", 0.0449, 0, 0.7158], ["F", "4i", 0.1041, 0, 0.2175], ["F", "4i", 0.1606, 0, 0.929], ["F", "4i", 0.1794, 0, 0.504], ["F", "4i", 0.2344, 0, 0.7326], ["F", "4i", 0.3813, 0, 0.3815], ["F", "4i", 0.4715, 0, 0.1441]], "relaxed_in": "r²SCAN", "starting_structure": "a measured one from the Crystallography Open Database"}, "ground_state": {"method": "r²SCAN", "program": "dft", "energy_above_hull_meV_per_atom": 11, "band_gap_eV": 6.93, "magnetic_order": "none"}, "notes_on_the_results": {"notes": ["Spin–orbit coupling doesn't change the gap in r²SCAN on this structure, and so is taken not to change HSE06's."], "on_the_method": {"known_error": "In our tests on 19 halides to which it gave over 6 eV, HSE06 was 2 eV narrower than the measured gap on average."}}, "run_times": {"this_property": ["HSE06 single point with band energies (24 atoms, 25 k-points, bands at 6 k-points): 34 s on 16 vCPUs (AMD EPYC).", "r²SCAN+SOC single point with band energies (24 atoms, 36 k-points, with a search for the band edges over many further k-points): 25 s on 16 vCPUs (AMD EPYC).", "Together these used 16 vCPU-minutes.", "Of these, the runs added for a study of the band edges with spin–orbit coupling (methods run: r²SCAN+SOC) used 6.7 vCPU-minutes.", "A calculation may also rest on runs that weren't added for it."]}}